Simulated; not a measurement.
{"formula": "Cr3RuN", "space_group": "Pm-3m", "property": "Mössbauer parameters", "of": {"nucleus": "99Ru"}, "method": {"name": "r²SCAN", "program": "dft", "known_error": "In our tests its isomer shifts missed 11 measured ones by 0.06 mm/s on average, of a range of 1.9."}, "notes": ["The parameters are for atoms at rest. Velocities are for the γ ray of 89.4 keV. The coupling is eQVzz, for the excited level's tabulated quadrupole moment Q of +231 mb (Stone, IAEA, INDC(NDS)-0833, 2021).", "The hyperfine field rests on the calculated magnetic order, leaves out its orbital and dipolar parts, which can be as large, and isn't given as a value. In our tests on two oxides, with parallel spins, it was 0.9 and 2.9 times the measured one.", "The isomer shift is against Ru metal, from the density at the nucleus by a straight line that is fitted to the measured shifts of 11 sites. Four of those are complex ions, which we calculated in salts of our own choice. We haven't compared this nucleus's calculated couplings with measured ones.", "The gradients are those of the magnetic state, whose order, uneven filling of the orbitals or slight distortion can give a site a gradient or an asymmetry that the structure's symmetry forbids.", "The remaining notes are on the crystal's structure and ground state.", "r²SCAN can give a metal moments that are too large, or that the real one lacks, and can choose the wrong order.", "r²SCAN puts the magnetic metals Cr, Fe and Co too low in energy beside many of their compounds, so this crystal's energy above the hull may be too high."], "caution": "The crystal's structure or ground state is in some doubt; see the notes after the results.", "values": {"sites": {"Ru": {"isomer_shift_mm_per_s": -0.13, "quadrupole_coupling_mm_per_s": -0.06, "Vzz_1e21_V_per_m2": -0.78, "asymmetry": 0, "Vzz_axis": "along ⟨111⟩", "contact_hyperfine_field_T": null}}}, "structure": {"cell": {"a": 3.892}, "sites": [["Cr", "3c", 0, 0.5, 0.5], ["Ru", "1a", 0, 0, 0], ["N", "1b", 0.5, 0.5, 0.5]], "relaxed_in": "r²SCAN", "starting_structure": "a calculated one from the Alexandria database"}, "ground_state": {"method": "r²SCAN", "program": "dft", "energy_above_hull_meV_per_atom": 192, "magnetic_order": "antiferromagnetic"}, "notes_on_the_results": {"notes": ["At Ru the calculation gives a contact hyperfine field of size 0.4 T.", "By Löwdin's projections, Ru's d orbitals hold 7.47 electrons, and dxy + dx²−y² − (dxz + dyz)/2 − dz² is 0.00, with z along the axis of Vzz. These counts move charge from anions to cations, so they compare only between sites with like neighbours, and to about 0.03 electron. A positive imbalance makes Vzz more positive, but uneven p orbitals, which aren't counted, often outweigh it.", "The structure's symmetry would allow no gradient at Ru, but the magnetic order, or a distortion too slight to be shown, breaks that symmetry.", "The remaining notes are on the crystal's structure and ground state.", "In its magnetic order, a distortion strains the crystal by up to 1.1%, which is averaged out in the structure that is given."]}, "run_times": {"this_property": ["r²SCAN single point with electric field gradients, 2 runs (10 atoms, spin-polarised): 31 s (12×12×12 k-mesh) and 32 s (15×15×15 k-mesh) on 16 vCPUs (AMD EPYC).", "r²SCAN single point (10 atoms, 9×9×9 k-mesh, spin-polarised): 43 s on 16 vCPUs (Intel Xeon).", "Together these used 28 vCPU-minutes."]}}